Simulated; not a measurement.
{"material": "amorphous Hf₅₇Ta₂₉Zr₁₄ oxide", "family": "optical oxide films and glasses", "design": {"base": "Hf", "second": "Ta", "second_percent": 29, "third": "Zr", "third_percent": 14, "fourth": null, "fourth_percent": 0}, "nominal_atomic_percent": {"Hf": 18.12, "O": 68.2, "Ta": 9.22, "Zr": 4.45}, "method": "One cell of this glass, which learned potentials quenched from the melt and DFT then relaxed. One cell's values scatter about the glass's. Springs kept the hot anions from pairing. So fast a quench leaves more disorder than a real glass has, and the composition may really crystallise or unmix. VASP then calculated the cells in r²SCAN+rVV10 at one k-point, without spin. A cell counts as relaxed if no force is over 0.15 eV/Å. A learned potential proposes how the ions follow a strain or a field, and directions in which it slides are pinned. That can leave one cell's modulus a fifth too high. The moduli are Voigt's averages, an upper bound. Neighbours are counted within 1.32 times the cation's usual distance to its three nearest anions, and their means are over the cations. The mean bond length averages each kind of bond's median. The formation energy is from the elements' crystals and molecules, whose runs had their own cutoff and k-meshes, with no correction. The electrons' responses are plain r²SCAN's. The spectrum is of independent electrons on a finer mesh, with the empty bands raised by HSE06's shift. Tauc's line is fitted where α is 30,000 to 200,000 per cm, and no gap is given where it ends well below the cells' lowest transitions. The index is at 633 nm, from ε∞ in a finite field, with that spectrum's dispersion.", "check_against_measurements": {"summary": "Against measurements on dense films and bulk glasses of oxides and oxynitrides, this method's mean error, and its root-mean-square error in a change, were: density 1% low and 5% (45 cases); Young's modulus 18% low and 21% (29 cases); index 1% high and 3% (34 cases); dielectric constant κ 3% low and 37% (76 cases); Tauc gap 13% low and 23% (31 cases, and 1 with no value). Over amorphous materials of all sorts, they were 1% high and 2% for 50 bond lengths, and 1% high and 13% for 53 coordination numbers. No formation energy or thermal conductivity was compared.", "properties": {"density": {"bar": "met", "least_change_taken_as_resolved": "12%"}, "Young's modulus": {"bar": "missed, with an error in a change of 21% (23% among films), against a bar of 11% and 64% for predicting no change", "least_change_taken_as_resolved": "26%"}, "refractive index": {"bar": "missed, with an error in a change of 4.1% among films, against a bar of 3.5% and 19% for predicting no change", "least_change_taken_as_resolved": "7%"}, "dielectric constant κ": {"bar": "missed, with an error in a change of 37% (45% among films), against a bar of 15% and 90% for predicting no change", "least_change_taken_as_resolved": "57%"}, "Tauc gap": {"bar": "missed, with an error in a change of 23%, against a bar of 9% and 39% for predicting no change", "least_change_taken_as_resolved": "26%"}, "mean bond length": {"bar": "missed, with an error in a change of 2.7% among films, against a bar of 2% and 22% for predicting no change", "least_change_taken_as_resolved": "4%"}, "mean coordination number": {"bar": "missed, with an error in a change of 13% (15% among films), against a bar of 10% and 69% for predicting no change", "least_change_taken_as_resolved": "17%"}}}, "atoms_in_the_cell": {"Hf": 18, "O": 69, "Ta": 10, "Zr": 4}, "density_g_per_cm3": 8.508, "youngs_modulus_gpa": 133.282, "mean_coordination": 6.25, "mean_bond_length_angstrom": 2.068, "formation_energy_ev_per_atom": -3.492, "static_dielectric_constant": 19.147, "refractive_index": 2.123, "tauc_gap_ev": 5.023, "bulk_modulus_gpa": 108.357, "shear_modulus_gpa": 51.46, "electronic_dielectric_constant": 4.356, "hse06_gap_between_levels_at_gamma_ev": 5.089, "failures": [], "structure_from_the_learned_potential": {"cubic_cell_side_angstrom": 10.858, "positions_angstrom": {"Hf": [[9.275, 2.038, 6.597], [5.854, 9.942, 3.303], [6.834, 2.8, 4.581], [2.526, 2.941, 0.982], [10.022, 2.753, 3.357], [1.317, 8.188, 3.144], [4.052, 1.535, 4.011], [0.339, 0.411, 1.008], [9.499, 10.032, 8.739], [7.945, 0.992, 1.12], [10.59, 2.749, 9.537], [0.662, 0.262, 4.901], [8.441, 5.406, 6.296], [7.121, 8.669, 0.468], [9.104, 6.779, 2.671], [3.516, 3.936, 9.025], [1.721, 3.053, 6.226], [3.835, 7.88, 8.558]], "O": [[3.946, 10.62, 2.892], [0.174, 6.563, 9.581], [10.758, 0.722, 2.986], [2.811, 2.103, 7.786], [5.514, 8.065, 4.03], [9.755, 10.092, 0.017], [8.316, 8.41, 9.402], [5.865, 7.772, 9.785], [8.765, 3.5, 5.012], [3.971, 2.188, 10.109], [7.292, 1.461, 6.157], [1.576, 9.476, 4.553], [7.079, 2.317, 9.479], [7.113, 9.848, 4.973], [8.254, 2.126, 2.829], [9.744, 1.803, 0.506], [1.104, 9.378, 1.327], [8.43, 3.683, 7.504], [0.838, 3.115, 2.144], [2.16, 7.38, 7.473], [4.373, 10.576, 10.449], [4.021, 2.875, 2.395], [0.264, 6.849, 1.846], [2.293, 0.914, 1.152], [9.827, 8.279, 3.788], [0.916, 0.854, 9.794], [5.074, 6.598, 7.311], [8.982, 7.699, 0.833], [1.369, 6.554, 4.215], [2.267, 5.143, 1.588], [10.021, 4.863, 3.056], [7.814, 9.799, 7.457], [10.828, 2.279, 5.187], [1.567, 3.496, 10.081], [7.542, 5.922, 8.26], [0.402, 9.018, 9.136], [7.903, 6.173, 4.265], [7.837, 7.436, 6.401], [7.591, 10.128, 2.09], [9.212, 4.105, 9.939], [5.394, 0.804, 8.048], [0.885, 0.266, 7.0], [6.746, 4.607, 0.109], [3.118, 8.189, 10.5], [6.602, 4.573, 5.852], [7.03, 10.676, 10.476], [9.448, 1.183, 8.469], [4.755, 10.819, 5.367], [6.029, 1.211, 3.578], [6.183, 2.032, 0.928], [1.741, 4.063, 4.477], [5.043, 5.848, 1.922], [4.545, 5.712, 4.668], [7.148, 7.18, 2.105], [5.369, 4.07, 8.263], [3.004, 4.497, 7.011], [5.486, 8.998, 7.483], [3.015, 7.843, 2.173], [4.084, 4.303, 0.24], [10.327, 6.031, 6.761], [10.136, 8.75, 7.07], [4.82, 2.956, 5.239], [5.364, 9.028, 1.447], [9.587, 0.087, 5.57], [3.096, 9.796, 8.258], [0.182, 3.071, 7.572], [2.33, 1.454, 5.059], [6.471, 4.213, 3.074], [3.433, 5.965, 9.453]], "Ta": [[6.027, 6.38, 3.567], [5.606, 3.863, 1.417], [6.13, 10.688, 6.58], [0.374, 7.308, 7.865], [6.969, 7.862, 8.12], [7.467, 4.121, 9.201], [4.82, 4.979, 6.384], [2.086, 0.44, 8.345], [5.527, 1.085, 9.885], [1.108, 5.103, 3.078]], "Zr": [[10.768, 8.072, 0.082], [8.86, 9.03, 5.467], [3.561, 6.42, 0.65], [3.415, 9.742, 1.101]]}}, "structure_relaxed_by_dft": {"cubic_cell_side_angstrom": 10.82, "positions_angstrom": {"Hf": [[9.246, 2.031, 6.579], [5.813, 9.839, 3.338], [6.829, 2.759, 4.541], [2.57, 2.932, 0.951], [9.983, 2.719, 3.317], [1.294, 8.158, 3.196], [4.042, 1.525, 3.99], [0.372, 0.45, 1.043], [9.413, 10.024, 8.752], [7.962, 0.902, 1.119], [10.549, 2.777, 9.527], [0.682, 0.254, 4.923], [8.411, 5.425, 6.246], [7.062, 8.556, 0.508], [9.129, 6.736, 2.639], [3.502, 3.945, 8.971], [1.672, 3.052, 6.2], [3.8, 7.865, 8.529]], "O": [[3.932, 10.567, 2.9], [0.174, 6.55, 9.559], [10.75, 0.706, 3.018], [2.818, 2.16, 7.736], [5.628, 7.94, 4.076], [9.69, 10.152, 0.055], [8.267, 8.367, 9.399], [5.8, 7.698, 9.78], [8.734, 3.489, 4.962], [3.922, 2.153, 10.066], [7.254, 1.452, 6.139], [1.617, 9.43, 4.615], [7.024, 2.284, 9.392], [7.096, 9.829, 4.977], [8.232, 1.995, 2.861], [9.732, 1.872, 0.581], [1.083, 9.369, 1.378], [8.256, 3.675, 7.362], [0.892, 3.061, 2.131], [2.135, 7.379, 7.438], [4.36, 10.492, 10.427], [4.064, 2.853, 2.365], [0.307, 6.8, 1.818], [2.329, 0.898, 1.16], [9.858, 8.298, 3.743], [0.925, 0.895, 9.8], [4.995, 6.591, 7.24], [8.974, 7.743, 0.862], [1.273, 6.494, 4.219], [2.319, 5.101, 1.561], [10.001, 4.798, 2.952], [7.753, 9.788, 7.469], [10.786, 2.272, 5.164], [1.58, 3.523, 10.031], [7.474, 5.912, 8.199], [0.371, 9.02, 9.136], [8.063, 6.217, 4.277], [7.795, 7.457, 6.389], [7.524, 10.017, 2.104], [9.142, 4.105, 9.794], [5.325, 0.81, 8.034], [0.897, 0.374, 7.019], [6.729, 4.589, 0.057], [3.036, 8.156, 10.471], [6.521, 4.848, 5.541], [7.001, 10.59, 10.44], [9.404, 1.212, 8.473], [4.721, 10.765, 5.349], [6.006, 1.177, 3.573], [6.21, 1.992, 0.905], [1.755, 4.027, 4.443], [5.044, 5.743, 1.992], [4.372, 5.699, 4.567], [7.153, 7.014, 2.113], [5.353, 4.07, 8.146], [2.937, 4.526, 6.977], [5.438, 8.978, 7.483], [2.979, 7.79, 2.188], [4.116, 4.282, 0.195], [10.271, 6.051, 6.736], [10.077, 8.764, 7.07], [4.841, 2.975, 5.216], [5.307, 8.889, 1.486], [9.556, 0.092, 5.591], [3.055, 9.772, 8.224], [0.116, 3.104, 7.544], [2.331, 1.456, 5.046], [6.597, 4.156, 3.009], [3.432, 5.96, 9.418]], "Ta": [[6.089, 6.215, 3.667], [5.627, 3.848, 1.395], [6.097, 10.666, 6.579], [0.357, 7.32, 7.852], [6.927, 7.843, 8.103], [7.365, 4.099, 9.089], [4.709, 4.997, 6.272], [2.121, 0.499, 8.369], [5.511, 1.059, 9.885], [1.125, 5.061, 3.021]], "Zr": [[10.762, 8.053, 0.104], [8.841, 8.995, 5.42], [3.618, 6.421, 0.667], [3.374, 9.689, 1.121]]}}, "run_times": ["melt and quench on the learned potential PET-MAD-S 1.6 (with VASP's single points, to correct its pressure), 6 runs (97 to 101 atoms): 3,270 to 6,404 s each on 4 vCPUs (AMD EPYC, Intel Xeon).", "r²SCAN+rVV10 relaxation in VASP, 6 runs (97 to 101 atoms): 345 to 1,127 s each on 16 vCPUs (AMD EPYC, Intel Xeon).", "r²SCAN response to a field in VASP, 4 runs (97 to 101 atoms): 866 to 1,710 s each on 16 vCPUs (AMD EPYC, Intel Xeon).", "r²SCAN+rVV10 force constants in VASP, 4 runs (97 to 101 atoms): 561 to 925 s each on 16 vCPUs (AMD EPYC).", "r²SCAN+rVV10 elastic constants in VASP, 6 runs (97 to 101 atoms): 819 to 1,344 s each on 16 vCPUs (AMD EPYC, Intel Xeon).", "HSE06 levels in VASP, 4 runs (97 to 101 atoms): 314 to 415 s each on 16 vCPUs (AMD EPYC).", "r²SCAN optical spectrum in VASP, 4 runs (97 to 101 atoms): 597 to 856 s each on 16 vCPUs (AMD EPYC, Intel Xeon)."]}